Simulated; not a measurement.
{"formula": "Cu2ZnSnS4", "space_group": "Pmn2_1", "property": "effective masses", "method": {"name": "r²SCAN without spin–orbit coupling or phonons, as the bare bands' conductivity masses, averaged over each edge's carriers at 300 K", "program": "The DFT code and BoltzTraP2 26.3.1"}, "notes": ["A carrier's mass is the harmonic mean over directions.", "The distance to the next band is the least at one k-point, among the states within 0.1 eV of the edge.", "A density-of-states mass gives the effective density of states at 300 K, and can lie under the conductivity mass where a band isn't parabolic.", "The remaining notes are on the crystal's structure and ground state.", "A real form can lie above another if it is made at high pressure or temperature. DFT can also misrank two forms, as r²SCAN puts rutile above anatase, and hcp Co above bcc.", "r²SCAN puts Cu's and Ag's filled d levels too high, so such a compound's gap is typically 0.6 to 1.1 eV too narrow, and can close."], "caution": "Some of these results are doubtful; see the notes after them.", "structure": {"cell": {"a": 7.606, "b": 6.615, "c": 6.305}, "sites": [["Cu", "4b", 0.2508, 0.1682, 0], ["Zn", "2a", 0, 0.3341, 0.4952], ["Sn", "2a", 0, 0.6639, 0.9957], ["S", "2a", 0, 0.3177, 0.8669], ["S", "2a", 0, 0.6711, 0.383], ["S", "4b", 0.2432, 0.1554, 0.3626]], "relaxed_in": "r²SCAN", "starting_structure": "a calculated one from the Materials Project"}, "values": {"electron_mass_mₑ": 0.15, "electron_masses_by_direction_mₑ": {"along c": 0.13, "along a": 0.15, "along b": 0.17}, "electron_density_of_states_mass_mₑ": 0.13, "effective_density_of_conduction_states_at_300_K_per_cm3": 1.2e+18, "conduction_bottom_at": "Γ", "distance_to_the_next_conduction_band_eV": 0.48, "hole_mass_mₑ": 0.88, "hole_masses_by_direction_mₑ": {"along a": 0.41, "along c": 1.8, "along b": 2.4}, "hole_density_of_states_mass_mₑ": 1.2, "effective_density_of_valence_states_at_300_K_per_cm3": 3.3e+19, "valence_top_at": "Γ", "distance_to_the_next_valence_band_eV": 0.04}, "ground_state": {"method": "r²SCAN", "program": "dft", "energy_above_hull_meV_per_atom": 10, "magnetic_order": "none"}, "notes_on_the_results": {"notes": ["The gap of these bands, 0.39 eV, is well under HSE06's with spin–orbit coupling, 1.22, so a light band's mass is probably too light.", "The remaining notes are on the crystal's structure and ground state.", "Another structure of this formula, a measured one (COD 4328658) in space group I-4, lies 8 meV per atom below the crystal."], "on_the_method": {"known_error": "These bands' gap is far from HSE06's, which our tests don't cover, and a light band's mass can then be off by a factor of two or more."}}, "run_times": {"this_property": ["r²SCAN single point with band energies, 6 runs (16 atoms, 72 k-points): from 15 s (bands at 39 k-points) to 64 s (bands at 320 k-points) on 16 vCPUs (AMD EPYC), summing to 4.1 min.", "BoltzTraP2, band interpolation and Boltzmann transport (16 atoms, 5 bands, 461 irreducible k-points): 11 s on 4 vCPUs (AMD EPYC).", "Together these used 67 vCPU-minutes."]}}